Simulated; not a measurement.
{"molecule": "Re(NH2)", "what": "How amidorhenium ionises, takes up an electron and breaks into ions, in the gas", "formula": "H2NRe", "ligands": {"NH2": "amido"}, "about": "Each species is calculated as one molecule in vacuum, in its lowest form found. Molecules are chosen to fill series, and some have never been made.", "series": ["The ions of M(NH2), in the gas", "The ions of ReX, in the gas", "The ions of ReOₙ(NH2), in the gas", "Ions by the loss of NH2 from M(NH2), in the gas", "Ions by the loss of X from ReX, in the gas", "Ions by the loss of NH2 from ReOₙ(NH2), in the gas"], "method": {"program": "PySCF 2.15.1, with density fitting. Our own code converges most of its orbitals, by direct minimisation, moves the atoms, and does some of its sums in a faster order.", "structures": "Relaxed in ωB97X-D3(BJ) and def2-TZVP (def2-SVP on C and H past 12 atoms), with core potentials beyond Kr, and with diffuse s and p functions for an anion. Differences of its forces gave the harmonic vibrations. Hirshfeld's charges and spins rest on spherical, spin-restricted Hartree–Fock atoms in their ground configurations, with fractional fillings.", "search": "A neutral's shapes, conformers and spins were searched with the learned potential OrbMol-v2, and then with DFT. Each ion was relaxed in its likely spins, first in def2-SVP, from the neutral's structure, from forms that the potential proposed and, with up to 8 atoms, from stretched and bent ones. It's the lowest form that any start reached, even if its bonds changed. Other isomers weren't searched for, and may lie lower.", "energies": "Differences of single points on those structures, with all electrons and scalar relativity (X2C), in x2c-TZVPPall with diffuse s, p and d functions (on H, x2c-TZVPall with a diffuse s). Each electronic state is the lowest found in ωB97X-D3(BJ), and the other methods start from it. Open shells are unrestricted, and so is a singlet where that was found to lower it. The main method is ωB97M-V, whose VV10 term is added after convergence, and B2GP-PLYP is a double hybrid. Each species has the spin that is lowest in ωB97M-V, unless all three other functionals put another lower. PBE0, and r²SCAN more so, tend to spread a hole or an extra electron too widely, which makes such ions too stable. An anion counts only if it holds its electron, in ωB97M-V and at its own structure, since the energy of one that doesn't depends on the basis.", "CCSD(T)": "On BHandHLYP's determinant of the same state, in x2c-QZVPPall with diffuse s to f functions (on H, x2c-TZVPPall with diffuse s and p). The empty orbitals are cut to the natural ones with fillings over about 10⁻⁴, and MP2 adds the rest. The valence is correlated, with the outer core of groups 1 to 12 and the filled d shell of groups 13 and 14. It isn't extrapolated to a complete basis.", "shared_terms": "Every method's value includes the same spin–orbit shift, from two-component X2C with Boettger's screening, in a split-valence basis, with 30% exact and 70% non-collinear Slater exchange, whose spin part is scaled where a transition metal's spin would otherwise change. In tests that scaling itself lowered a state by up to 0.14 eV (2% of an ionisation energy), and which states had it isn't recorded. The shift can also miss much of a degenerate level's lowering, which matters most in small radicals of heavy metals. Adiabatic values and thresholds are for 0 K, with the same unscaled zero-point energies. Vertical ones have none. An affinity is positive where the anion lies below the neutral.", "neutrals_whose_search_was_refined_in_PBE0-D3(BJ)_in_dft": ["NH2"]}, "checks_against_measurements": ["On 24 measured vertical ionisation energies of transition metals' compounds (d⁰ and d¹⁰ halides and oxides, metallocenes and two carbonyls), ωB97M-V is off by a mean of 0.22 eV (2.3%), which passes the limit of 5% that was set beforehand, as do its trends. It had no case like this one, so this counts as unchecked.", "On 23 measured adiabatic ionisation energies of transition metals' compounds (small oxides, carbonyls, Cp compounds and three monofluorides), ωB97M-V is off by a mean of 0.22 eV (2.9%), which passes the limit of 5% that was set beforehand, as do its trends. It had no case like this one, so this counts as unchecked.", "On 36 measured adiabatic electron affinities of transition metals' compounds (mostly oxides and carbonyls, with only two halides), ωB97M-V is off by a mean of 0.20 eV (9.8%), which passes the limit of 12% that was set beforehand, as do its trends. It had no case like this one, so this counts as unchecked.", "On 14 measured vertical detachment energies (two thirds of them of metal halides' closed-shell anions), ωB97M-V is off by a mean of 0.13 eV (2.7%), but that is too few to judge. It gave no value for 1 more. Its mean signed error is -2.0%, and its largest is 0.22 eV. Its differences between related molecules are 17% off, and 5 of the 5 that are clearly not zero have the right sign. The other methods' mean errors are PBE0-D3(BJ) 11.1% on 14, r²SCAN-D4 15.0% on 14, B2GP-PLYP-D3(BJ) 5.4% on 14, CCSD(T) 1.2% on 14.", "On 16 measured thresholds of dissociative ionisation (of halomethanes, three hydrides and three carbonyls), ωB97M-V is off by a mean of 0.25 eV (2.1%), which passes the limit of 3% that was set beforehand, as do its trends. It had no case like this one, so this counts as unchecked.", "Vertical affinities and the other thresholds have no check of their own."], "check_of_the_search": "120 of these molecules, of up to 25 atoms, were drawn at random and calculated again from other starts, with twice the search. Of 63 main-group ones, 59 kept their ionisation energies and adiabatic affinity within 0.05 eV (about 0.5% of an ionisation energy), and in 1 a value changed by over 0.2 eV or only one search found the ion. Of 57 with a transition metal, 54 kept their ionisation energies and adiabatic affinity within 0.05 eV (about 0.5% of an ionisation energy), and in none a value changed by over 0.2 eV or only one search found the ion.", "check_in_a_second_code": "Psi4 1.11 repeated ωB97M-V's single points for 56 small molecules drawn at random, from its own first guess and with no search for the electronic state. Of 99 adiabatic ionisation energies and affinities, 88 agree within 0.02 eV (about 0.2% of an ionisation energy, or 1% of an affinity), and 9 differ by over 0.1 eV. In 8 of those Psi4's total energies are the higher, as they would be if it stopped in a higher state. The median difference is 0.3 meV. ", "doubts": ["Some of these results are doubtful; see the notes after them."], "ionisation": {"vertical_ionisation_energy": {"eV": {"ωB97M-V": 7.39, "PBE0-D3(BJ)": 7.02, "r²SCAN-D4": 6.94, "B2GP-PLYP-D3(BJ)": 7.24, "CCSD(T)": 7.22}, "agreement": "They agree on its sign, and span 0.45 eV (6% of ωB97M-V's).", "of_which_eV": {"spin–orbit": 0.05}}, "adiabatic_ionisation_energy": {"eV": {"ωB97M-V": 7.34, "PBE0-D3(BJ)": 6.97, "r²SCAN-D4": 6.91, "B2GP-PLYP-D3(BJ)": 7.2, "CCSD(T)": 7.2}, "agreement": "They agree on its sign, and span 0.43 eV (6% of ωB97M-V's).", "of_which_eV": {"zero-point": 0.0, "spin–orbit": 0.04}}, "the_ion's_relaxation_from_the_neutral's_structure_in_ωB97M-V_eV": -0.04, "the_orbital_that_is_emptied_in_ωB97M-V": {"percent_on": {"Re 6s": 76, "Re 5d": 22}, "rms_radius_Å": 1.8, "without_that_electron_it_is_a": "sextet"}}, "attachment": {"vertical_electron_affinity": {"eV": {"ωB97M-V": 0.48, "PBE0-D3(BJ)": 0.56, "r²SCAN-D4": 0.58, "B2GP-PLYP-D3(BJ)": 0.47, "CCSD(T)": 0.63}, "agreement": "They agree on its sign, and span 0.16 eV (33% of ωB97M-V's).", "of_which_eV": {"spin–orbit": -0.01}}, "adiabatic_electron_affinity": {"eV": {"ωB97M-V": 0.67, "PBE0-D3(BJ)": 0.68, "r²SCAN-D4": 0.7, "B2GP-PLYP-D3(BJ)": 0.63, "CCSD(T)": 0.84}, "agreement": "They agree on its sign, and span 0.21 eV (31% of ωB97M-V's).", "of_which_eV": {"zero-point": 0.05, "spin–orbit": -0.05}}, "anion's_vertical_detachment_energy": {"eV": {"ωB97M-V": 0.67, "PBE0-D3(BJ)": 0.74, "r²SCAN-D4": 0.76, "B2GP-PLYP-D3(BJ)": 0.69, "CCSD(T)": 0.84}, "agreement": "They agree on its sign, and span 0.17 eV (25% of ωB97M-V's).", "of_which_eV": {"spin–orbit": -0.33}}, "the_ion's_relaxation_from_the_neutral's_structure_in_ωB97M-V_eV": -0.18, "the_extra_electron's_orbital_in_the_relaxed_anion_in_ωB97M-V": {"percent_on": {"Re 5d": 33, "Re 6s": 23, "N 2p": 12, "N 2s": 6, "beyond the free atoms' filled and partly filled shells": 26}, "rms_radius_Å": 2.1, "without_that_electron_it_is_a": "quintet"}}, "breaking": {"a_threshold_is": "The least energy that an electron has to bring, for two parts at rest in their lowest forms. An ion can appear later than that, since no barrier or rate of breaking is calculated, and attachment happens only at the molecule's resonances, which aren't calculated either. A negative threshold means that the step gives out energy. To break a bond into neutrals or an ion pair, an electron usually has to excite the molecule first, which can take several eV more than the energy given. Only the breaks that are listed were calculated, and another, such as one within a ligand or the loss of H2 or HX, may need less.", "breaks": [{"parts": [{"species": "Re", "name": "rhenium atom", "spins": {"Re": "sextet", "Re⁺": "septet"}, "in_ωB97M-V_eV": {"adiabatic ionisation energy": 7.96}, "notes": ["No form of Re⁻ was found that holds its electron and lies less than 1 eV above Re, in ωB97X-D3(BJ) and without zero-point energy."]}, {"species": "NH2", "name": "amino radical", "spins": {"NH2": "doublet", "NH2⁺": "triplet", "NH2⁻": "singlet"}, "in_ωB97M-V_eV": {"adiabatic ionisation energy": 11.11, "adiabatic electron affinity": 0.67}}], "thresholds": [{"bond dissociation energy at 0 K": "Re(NH2) → Re + NH2", "eV": {"ωB97M-V": 2.64, "PBE0-D3(BJ)": 2.74, "r²SCAN-D4": 2.85, "B2GP-PLYP-D3(BJ)": 2.66, "CCSD(T)": 2.49}, "agreement": "They agree on its sign, and span 0.36 eV (14% of ωB97M-V's).", "of_which_eV": {"zero-point": -0.13, "spin–orbit": 0.12}}, {"dissociative ionisation": "e⁻ + Re(NH2) → Re⁺ + NH2 + 2 e⁻", "eV": {"ωB97M-V": 10.6, "PBE0-D3(BJ)": 10.25, "r²SCAN-D4": 10.2, "B2GP-PLYP-D3(BJ)": 10.49, "CCSD(T)": 10.21}, "agreement": "They agree on its sign, and span 0.40 eV (4% of ωB97M-V's).", "of_which_eV": {"zero-point": -0.13, "spin–orbit": 0.15}, "dissociation_energy_of_Re(NH2)⁺_into_these_in_ωB97M-V_eV": 3.26}, {"dissociative ionisation": "e⁻ + Re(NH2) → Re + NH2⁺ + 2 e⁻", "eV": {"ωB97M-V": 13.75, "PBE0-D3(BJ)": 13.84, "r²SCAN-D4": 13.93, "B2GP-PLYP-D3(BJ)": 13.74, "CCSD(T)": 13.62}, "agreement": "They agree on its sign, and span 0.31 eV (2% of ωB97M-V's).", "of_which_eV": {"zero-point": -0.19, "spin–orbit": 0.12}, "dissociation_energy_of_Re(NH2)⁺_into_these_in_ωB97M-V_eV": 6.41}, {"dissociative attachment": "e⁻ + Re(NH2) → Re + NH2⁻", "eV": {"ωB97M-V": 1.97, "PBE0-D3(BJ)": 2.2, "r²SCAN-D4": 2.32, "B2GP-PLYP-D3(BJ)": 2.01, "CCSD(T)": 1.77}, "agreement": "They agree on its sign, and span 0.55 eV (28% of ωB97M-V's).", "of_which_eV": {"zero-point": -0.14, "spin–orbit": 0.12}, "dissociation_energy_of_Re(NH2)⁻_into_these_in_ωB97M-V_eV": 2.64}, {"ion pair": "e⁻ + Re(NH2) → Re⁺ + NH2⁻ + e⁻", "eV": {"ωB97M-V": 9.93, "PBE0-D3(BJ)": 9.71, "r²SCAN-D4": 9.67, "B2GP-PLYP-D3(BJ)": 9.85, "CCSD(T)": 9.48}, "agreement": "They agree on its sign, and span 0.45 eV (5% of ωB97M-V's).", "of_which_eV": {"zero-point": -0.14, "spin–orbit": 0.15}}]}], "notes": ["In ωB97M-V the lowest dissociative ionisation here is e⁻ + Re(NH2) → Re⁺ + NH2 + 2 e⁻, at 10.60 eV. It's the lowest in the other methods too."]}, "structures": [{"species": "Re(NH2)", "spin": "quintet", "⟨S²⟩_in_ωB97M-V": 6.04, "spins_relaxed": ["singlet", "triplet", "quintet", "septet"], "starts_relaxed": {"by the learned potential": 64, "by DFT": 20}, "in_ωB97X-D3(BJ)": {"parts": [{"part": "Re", "count": 1, "Hirshfeld_charge_e": 0.09, "Hirshfeld_spin": 3.82}, {"part": "NH2", "count": 1, "distances_Å": {"Re–N": 1.915}, "Hirshfeld_charge_e": -0.09, "Hirshfeld_spin": 0.18}], "zero_point_energy_eV": 0.65, "harmonic_wavenumbers_cm⁻¹": "393 686 706 1534 3535 3635", "atoms_Å": "Re 0.000 0.000 0.000; N -0.365 1.019 -1.580; H -0.241 0.573 -2.481; H -1.173 1.630 -1.584"}}, {"species": "Re(NH2)⁺", "spin": "sextet", "⟨S²⟩_in_ωB97M-V": 8.76, "spins_relaxed": ["doublet", "quartet", "sextet"], "starts_relaxed": {"by the learned potential": 30, "by DFT": 8}, "in_ωB97X-D3(BJ)": {"parts": [{"part": "Re", "count": 1, "Hirshfeld_charge_e": 0.91, "Hirshfeld_spin": 4.68}, {"part": "NH2", "count": 1, "distances_Å": {"Re–N": 1.887}, "Hirshfeld_charge_e": 0.09, "Hirshfeld_spin": 0.32}], "zero_point_energy_eV": 0.649, "harmonic_wavenumbers_cm⁻¹": "276 712 765 1553 3534 3637", "atoms_Å": "Re 0.000 0.000 0.000; N -0.544 0.913 -1.559; H -0.251 0.649 -2.493; H -1.160 1.719 -1.550"}}, {"species": "Re(NH2)⁻", "spin": "sextet", "⟨S²⟩_in_ωB97M-V": 8.79, "spins_relaxed": ["doublet", "quartet", "sextet"], "electronic_energies_of_other_low_spins_over_this_one_eV": {"quartet": {"ωB97M-V": 0.59, "PBE0-D3(BJ)": 0.5, "r²SCAN-D4": 0.46, "B2GP-PLYP-D3(BJ)": 0.55}}, "starts_relaxed": {"by the learned potential": 30, "by DFT": 8}, "in_ωB97X-D3(BJ)": {"parts": [{"part": "Re", "count": 1, "Hirshfeld_charge_e": -0.65, "Hirshfeld_spin": 4.81}, {"part": "NH2", "count": 1, "distances_Å": {"Re–N": 2.058}, "Hirshfeld_charge_e": -0.35, "Hirshfeld_spin": 0.19}], "zero_point_energy_eV": 0.599, "harmonic_wavenumbers_cm⁻¹": "160i 487 493 1529 3531 3630", "atoms_Å": "Re 0.000 0.000 0.000; N 0.964 1.265 1.306; H 0.971 1.171 2.313; H 1.486 2.091 1.041"}}], "notes_on_the_results": {"doubts": ["ωB97M-V is 0.45 eV from CCSD(T) for e⁻ + Re(NH2) → Re⁺ + NH2⁻ + e⁻ (and over 0.35 eV for 1 more threshold), so the main value is unsure.", "The spin–orbit shift, which is only rough for a transition metal's ions, is 0.33 eV for the anion's vertical detachment energy.", "Re(NH2)⁻ keeps 1 imaginary mode, of up to 160i cm⁻¹, which pushing the atoms that way didn't remove."]}, "run_times": ["search over shapes, conformers and spins, with the learned potential OrbMol-v2 (4 atoms): 24 s on 4 vCPUs (AMD EPYC).", "ωB97X-D3(BJ) relaxations of a neutral species, with its vibrations, and its single points in four functionals and with spin–orbit coupling, and its ions at that structure, its Hartree–Fock orbitals and its dipole in small fields, in PySCF, 3 runs (1 to 4 atoms): 36 to 722 s each on 4 vCPUs (AMD EPYC).", "CCSD(T) in a quadruple-zeta basis, in PySCF, 3 runs (4 atoms): 96 to 300 s each on 8 vCPUs (AMD EPYC).", "search over the ions' shapes, conformers and spins, with the learned potential OrbMol-v2, 2 runs (3 to 4 atoms): 16 to 22 s each on 4 vCPUs (AMD EPYC).", "ωB97X-D3(BJ) relaxations of a cation, with its vibrations, and its single points in four functionals and with spin–orbit coupling, in PySCF, 3 runs (1 to 4 atoms): 22 to 226 s each on 4 vCPUs (AMD EPYC).", "ωB97X-D3(BJ) relaxations of an anion, with its vibrations, and its single points in four functionals and with spin–orbit coupling, in PySCF, 2 runs (3 to 4 atoms): 26 to 466 s each on 4 vCPUs (AMD EPYC).", "CCSD(T) in a quadruple-zeta basis, in PySCF, 5 runs (1 to 3 atoms): 9 to 49 s each on 4 vCPUs (AMD EPYC).", "ωB97X-D3(BJ) relaxations of an anion, in PySCF (1 atoms): 19 s on 4 vCPUs (AMD EPYC)."]}